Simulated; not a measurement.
{"formula": "Ga4SnSb2Se", "space_group": "I-42m", "property": "Mössbauer parameters", "of": {"nucleus": "119Sn"}, "method": {"name": "r²SCAN+rVV10", "program": "dft", "known_error": "In our tests its isomer shifts missed 27 measured ones by 0.12 mm/s on average, and its splittings were typically a quarter off, and too large for tin(II)."}, "notes": ["The parameters are for atoms at rest. Velocities are for the γ ray of 23.87 keV. The splitting has the sign of eQVzz, for the excited level's tabulated quadrupole moment Q of −132 mb (Stone, IAEA, INDC(NDS)-0833, 2021).", "The isomer shift is against CaSnO₃ or SnO₂, from the density at the nucleus by a straight line that is fitted to the measured shifts of 27 sites. How well it ranks similar crystals hasn't been tested.", "Spin–orbit coupling is left out, which can move the gradients at and beside Sn and Sb. In our tests it moved some heavy elements' by next to nothing, and Bi's in Bi₂Se₃ by over half.", "The remaining notes are on the crystal's structure and ground state.", "The ground state's two gaps alone don't show whether spin–orbit coupling has inverted the bands.", "With spin–orbit coupling a gap in r²SCAN+rVV10 is usually too narrow, unless the bands are inverted, so it needn't be nearer the real one than the gap without."], "caution": "The crystal's structure or ground state is in some doubt; see the notes after the results.", "values": {"sites": {"Sn": {"isomer_shift_mm_per_s": 1.84, "quadrupole_splitting_mm_per_s": 0.08, "Vzz_1e21_V_per_m2": -0.98, "asymmetry": 0, "Vzz_axis": "along c"}}}, "structure": {"cell": {"a": 6.032, "c": 12.081}, "sites": [["Ga", "8i", 0.2473, 0.2473, 0.3778], ["Sn", "2a", 0, 0, 0], ["Sb", "4d", 0, 0.5, 0.25], ["Se", "2b", 0, 0, 0.5]], "relaxed_in": "r²SCAN+rVV10", "starting_structure": "a calculated one from the Alexandria database"}, "ground_state": {"method": "r²SCAN+rVV10", "program": "dft", "energy_above_hull_meV_per_atom": 47, "magnetic_order": "none"}, "notes_on_the_results": {"notes": ["By Löwdin's projections, Sn's valence shell holds 1.21 s and 2.70 p electrons, of which the p orbital along the axis of Vzz holds 0.90 electrons, and the two across it 0.90 each on average. These counts move charge from anions to cations, so they compare only between sites with like neighbours, and to about 0.03 electron. In our tests an imbalance of under 0.2 electron followed the gradient poorly. In a few test crystals an s electron was worth about +3.6 mm/s of shift, and a p electron −0.4.", "The remaining notes are on the crystal's structure and ground state.", "In r²SCAN+rVV10, a gap as narrow as this crystal's is often half the real one, or less."]}, "run_times": {"this_property": ["r²SCAN+rVV10 single point with electric field gradients (8 atoms, 200 k-points): 18 s on 4 vCPUs (AMD EPYC).", "r²SCAN+rVV10 single point (8 atoms, 200 k-points): 23 s on 4 vCPUs (AMD EPYC).", "Together these used 2.7 vCPU-minutes."]}}